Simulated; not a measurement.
{"formula": "Ba3Pt2Ag3", "space_group": "Cmcm", "property": "optical response and colour of a metal", "method": {"name": "r²SCAN", "program": "dft", "known_error": "In our tests on 21 metals, its reflectance near 633 nm missed the measured one by 4 percentage points in the median, but by 19 to 28 in copper, TiN and AuAl₂, and in an earlier test by 38 in VN."}, "notes": ["The spectrum is that of independent particles, without local fields or spin–orbit coupling. The free electrons' damping isn't calculated, but taken as 0.1 eV. The transitions between bands are smeared by 0.1 eV, and their lifetimes, which would smooth peaks and dips, are left out.", "A reflectance is a flat surface's at normal incidence, and the colour is that of its mirror reflection in daylight. They and ε are means over polarisations. The film is free-standing and has that mean ε, and the sunlight is AM1.5G. The sphere is far smaller than the wavelength, and a value for a range is a mean over photon energy. The dip is the lowest clear local minimum from 390 to 750 nm, and its place is only rough.", "r²SCAN puts the filled d bands of Ag too high, so any transitions from them begin too low, in a true metal by some tenths of an eV.", "The lowest plasmon is taken as the first energy at which ε₁ rises through zero with an ε₂ under 2, or under 5 if that zero is sharp. The strongest peak of energy loss can lie far higher. Over 8 eV ε₁ often grazes zero, so the plasmon can be many eV wide, and another zero could have counted. Its energy hasn't been tested against measurement."], "values": {"unscreened_plasma_energy_of_free_electrons_eV": 2.26, "least_unscreened_plasma_energy_over_polarisations_eV": 1.84, "polarisation_of_plasmon_and_onset": "along a", "lowest_plasmon_eV": 20.09, "interband_onset_eV": null, "reflectance_percent": {"450 nm": 39, "550 nm": 38, "633 nm": 40, "650 nm": 40}, "permittivity_at_633_nm": {"ε1": 1.2, "ε2": 10}, "dip_in_reflectance": {"wavelength_nm": 550, "reflectance_percent": 38}, "interband_ε2": {"0.5 eV": 28, "0.75 eV": 37, "1 eV": 20, "1.25 eV": 18, "1.5 eV": 18, "2 eV": 10, "3 eV": 9.2, "5 eV": 3.2}, "colour_CIELAB": {"L*": 69, "a*": 2, "b*": -1, "C*": 2}, "sunlight_absorbed_by_an_opaque_piece_percent": 53, "daylight_through_a_10_nm_film_percent": 41, "width_of_hyperbolic_range_eV": 0.0, "absorption_of_a_small_sphere_in_water_um2_per_um3": {"400 to 700 nm": 21, "700 to 1350 nm": 8.5}, "mean_interband_ε2_from_800_to_2500_nm": 25}, "structure": {"cell": {"a": 4.628, "b": 11.869, "c": 17.187}, "sites": [["Ba", "4c", 0, 0.0927, 0.25], ["Ba", "8f", 0, 0.3642, 0.0865], ["Pt", "8f", 0, 0.3372, 0.6181], ["Ag", "4c", 0, 0.7995, 0.25], ["Ag", "8f", 0, 0.0807, 0.056]], "relaxed_in": "r²SCAN", "starting_structure": "a calculated one from the Alexandria database"}, "ground_state": {"method": "r²SCAN", "program": "dft", "energy_above_hull_meV_per_atom": 52, "magnetic_order": "none"}, "notes_on_the_results": {"notes": ["The free electrons' plasma energy is 2.26 eV (2.7 along a, 1.8 along b and 2.2 along c). The plasmon is given for light polarised along a, where the crystal conducts best. That polarisation's ε₁ first rises through zero at 0.50 eV, but with an ε₂ of 26 that is too damped to count as a plasmon. The lowest zero that is sharp, or has little loss, is the plasmon at 20.09 eV.", "Up to 8 eV, the mean ε₂ of the transitions between bands has a local peak of 39 at 0.7 eV. For light polarised along a, the ε₂ of the transitions between bands is already over 1 at 0.3 eV, the lowest energy that is looked at, so no onset is given. A clear window, in which it stays under 1 just above the plasmon, is looked for only where the plasmon lies under 5 eV.", "At 633 nm, by axis, ε is −0.65 + 13i along a, 1.8 + 8.9i along b and 2.5 + 8.9i along c. Depending on the polarisation, it reflects 48% along a, 37% along b and 36% along c, a contrast of 12 points.", "Between 0.5 and 5 eV, a small sphere of it in water absorbs with its most prominent peak at 4.76 eV, where its cross-section for each volume is 109 μm² per μm³ and ε is −1.5 + 3.4i for the polarisation that absorbs most. The sphere's plasmon needs ε₁ near −3.5 and a small ε₂.", "From 2.77 eV to 4.02 eV, ε₁ is negative for one polarisation and positive for another, and that is the widest of several such stretches. But to count as hyperbolic it has to be larger in size than ε₂ in both, and no such range is 0.05 eV wide. Within that stretch it comes nearest at 3.32 eV, where ε is −1.5 + 8.7i along a, 1.6 + 9.2i along b and 0.26 + 8.0i along c."]}, "run_times": {"this_property": ["r²SCAN single point with independent-particle optics (16 atoms, 180 k-points, 302 bands, k·p interpolation between the k-points): 2.4 min on 16 vCPUs (Intel Xeon)."]}}